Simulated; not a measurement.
{"property": "XPS core-level shifts at a defect", "host": "bulk 2H-MoS₂", "formula": "MoS2", "space_group": "P6_3/mmc", "defect": "O on a site of S next to Ti on a site of Mo", "symbol": "O_S–Ti_Mo(-2)", "charge": -2, "series": ["Core-level shifts of Ti in bulk 2H-MoS₂", "Core-level shifts of O in bulk 2H-MoS₂", "Core-level shifts of the host's atoms around a guest on a site of S next to Ti on a site of Mo in bulk 2H-MoS₂"], "method": "Every value is calculated by DFT, and not measured, in the plane-wave PAW program VASP 6.6.1. The cell has 120 sites, on the measured lattice (Physical Review B 65, 0921051, 2002), with one mean-value k-point, a cutoff of 410 eV and the PAW files Mo_sv, O, S_GW and Ti_sv. The start is the lowest state of this charge in an earlier search of many sites, shapes and spins, in r²SCAN and HSE06. Its relaxation is in the meta-GGA r²SCAN, as a closed shell. That state's bonds, charges and core levels are used to choose at most three atoms, within 5.5 Å of the defect. On that structure, r²SCAN, the screened hybrid HSE06 and the GGA PBEsol give each one's binding energy as the difference of two total energies (ΔSCF), without and with a whole core hole. Its electron leaves the cell, the valence electrons relax, and the atoms and the other core electrons are held. The hole has no spin, and there is no spin–orbit coupling. Such an energy holds a constant of the PAW file, so only its shift is given, from a reference in the same supercell. Our own code aligns each cell with the perfect one by its far atoms' core levels, and takes out the potential of a charged defect's images, as Kumagai and Oba's point charges (Phys. Rev. B 89, 195205) in the crystal's calculated static permittivity. Bader charges are from critic2, with the smooth valence density summed in the whole density's basins, so they can differ from all-electron ones. The warm-ups start from neutral atoms' density, which in a charged cell draws a harmless warning from VASP's mixer (BRMIX).", "definitions": "A positive shift is to a higher binding energy. It's that between two peaks of one sample, with one Fermi level, in the limit of few defects. A defect that moves the Fermi level also moves all the peaks together, which isn't counted. A charged defect's own potential is counted, with no screening by free carriers or by a nearby defect of the other sign. The initial-state part is from the Kohn–Sham core level in the ground state, and the screening part is the rest, which is negative where the electrons screen the hole better than at the reference. The final state is the one that an SCF with a closed shell reached, and there are no satellites, widths or intensities. Few atoms lie beside a dilute defect, so a shift doesn't show that its peak could be seen. A small v is a vacancy.", "lab_check": "This method missed its lab check, whose mark was a mean miss of 25%. On 36 shifts of a host's atom with one or two known bonds changed, r²SCAN's mean miss was 0.63 eV, or 56% of the measured shifts' mean size (59% in HSE06 and 52% in PBEsol). Of the 34 that were measured at 0.3 eV or more, it gave 33 the right sign and 1 almost no shift, but it gave the smaller shift of Si–H in silicon the wrong sign. All are lines of O, C, Si, Ge or As, so no metal's line was checked, and none was measured at a lone defect in a bulk crystal. They are of the same bond at a surface, at an interface or in a film, where its strain, screening and charge differ. Our shift was too large in 13 of the 14 where our defect was charged (mostly O–H), and too small in 15 of the 22 where it was neutral. On 6 shifts between two forms of a guest, mostly in heavily doped or implanted samples, r²SCAN's mean miss was 2.55 eV (89%), with every sign right. Most of that miss is from two shifts in SiO₂ between forms of opposite charge, which it made about 2.5 times too large.", "known_error": "In our tests in r²SCAN, a cell about twice as large moved 35 shifts at 16 charged defects by a mean 0.02 eV (1.5% of their mean size) and at most 0.08, and 12 shifts at 6 neutral ones by a mean 0.04 eV (6%) and at most 0.15, at a deep defect in silicon. A cutoff of 600 eV with harder PAW files for the light elements moved 20 shifts by a mean 0.01 eV (0.7%). Like atoms' core levels in the perfect cells differ by up to 0.04 eV, and mostly by under 0.01, so a shift of under 0.1 eV means little. Searching 61 defects again, with three times the random moves, found a lower state at 7 of their 183 stable charges (4%).", "notes": ["In our test on one pair of gas molecules, the frozen core of this PAW file for Mo made the Mo 3d shift 7% larger than all-electron ΔSCF's in PySCF."], "lines": [{"line": "Ti 2p", "atom": "Ti1", "which": "the defect's own Ti", "neighbours_in_r²SCAN": "1 O at 2.02 Å and 5 S at 2.41 to 2.42 Å", "Bader_charge_in_r²SCAN_e": 1.68, "against": "the line of Ti_Mo(-2) in the same crystal", "shift_eV": {"r²SCAN": 0.22, "HSE06": 0.24, "PBEsol": 0.2}, "agreement_between_methods": "The three methods agree on the sign. They span 0.04 eV, or 18% of their mean size.", "parts_in_r²SCAN_eV": {"initial_state": 0.22, "screening": 0.0}, "alignment_and_images_included_in_r²SCAN_eV": -0.06, "reference_sites_in_r²SCAN": [{"neighbours": "6 S at 2.40 Å", "Bader_charge_e": 1.6}]}, {"line": "O 1s", "atom": "O2", "which": "the defect's own O", "neighbours_in_r²SCAN": "1 Ti at 2.02 Å and 2 Mo at 2.06 Å", "Bader_charge_in_r²SCAN_e": -1.09, "against": "the line of O_S(0) in the same crystal", "shift_eV": {"r²SCAN": -1.27, "HSE06": -1.32, "PBEsol": -1.25}, "agreement_between_methods": "The three methods agree on the sign. They span 0.07 eV, or 5% of their mean size.", "parts_in_r²SCAN_eV": {"initial_state": -1.35, "screening": 0.08}, "alignment_and_images_included_in_r²SCAN_eV": -0.56, "reference_sites_in_r²SCAN": [{"neighbours": "3 Mo at 2.06 to 2.07 Å", "Bader_charge_e": -1.03}]}, {"line": "Mo 3d", "atom": "Mo4", "which": "the Mo whose bonds the defect changes most, or one of several such, which is on or near a site of its own, 2.1 Å from the nearest part of the defect", "neighbours_in_r²SCAN": "1 O at 2.06 Å and 5 S at 2.39 to 2.41 Å", "Bader_charge_in_r²SCAN_e": 1.37, "against": "the line of Mo in the perfect crystal", "shift_eV": {"r²SCAN": -0.76, "HSE06": -0.79, "PBEsol": -0.72}, "agreement_between_methods": "The three methods agree on the sign. They span 0.07 eV, or 9% of their mean size.", "parts_in_r²SCAN_eV": {"initial_state": -0.73, "screening": -0.03}, "alignment_and_images_included_in_r²SCAN_eV": -0.6, "reference_sites_in_r²SCAN": [{"neighbours": "6 S at 2.40 Å", "Bader_charge_e": 1.26}]}], "structure_in_r²SCAN": {"shape": "One Ti lies on a 6-fold site of Mo, with 1 O at 2.02 Å, 5 S at 2.41 to 2.42 Å and 2 Mo at 3.03 Å. One O lies 0.53 Å from a 3-fold site of S, with 1 Ti at 2.02 Å and 2 Mo at 2.06 Å. Those two atoms are 2.02 Å apart.", "largest_force_eV_per_Å": 0.02, "triplet_above_the_closed_shell_at_this_structure_and_k_point_eV": 0.97, "nearest_and_most_shifted_atoms": {"columns": "atom, x, y and z (Å from the defect's middle), Bader charge (e), and initial-state shift (eV; Mo 3d, O 1s, S 2p and Ti 2p) from its own site in the perfect crystal, or for one of the defect's own atoms from its reference", "rows": ["Ti1 0.000 -0.868 0.518 +1.68 +0.22", "O2 0.000 0.869 -0.518 -1.09 -1.35", "Mo3 1.519 1.754 0.546 +1.37 -0.73", "Mo4 -1.520 1.754 0.546 +1.37 -0.73", "S5 -1.570 -1.878 2.044 -0.75 -1.35", "S6 1.570 -1.879 2.043 -0.75 -1.34", "S7 1.559 -1.843 -1.045 -0.75 -1.38", "S8 -1.559 -1.843 -1.045 -0.75 -1.38", "S9 0.000 0.872 2.199 -0.72 -1.40", "S10 3.105 0.862 -1.039 -0.67 -0.82", "S11 -3.106 0.861 -1.040 -0.67 -0.82", "S12 -1.556 3.559 -1.048 -0.66 -0.74", "S13 1.556 3.560 -1.048 -0.66 -0.74", "Mo14 3.175 -0.963 0.504 +1.23 -0.95", "Mo15 -3.175 -0.963 0.504 +1.23 -0.95", "Mo16 -1.586 -3.720 0.490 +1.24 -0.94", "Mo17 1.585 -3.721 0.488 +1.24 -0.95"]}, "references": {"O_S(0)": "One O lies 0.50 Å from a 3-fold site of S, with 3 Mo at 2.06 to 2.07 Å.", "Ti_Mo(-2)": "One Ti lies on a 6-fold site of Mo, with 6 S at 2.40 Å."}, "primitive_cell_Å": ["3.1690 0.0000 0.0000", "-1.5845 2.7444 0.0000", "0.0000 0.0000 12.3240"], "supercell_matrix": [[4, 0, 0], [0, -1, -1], [3, 5, 0]], "nearest_image_Å": 12.7}, "run_times": ["r²SCAN relaxation in VASP, with core levels and a triplet's single point, 3 runs (120 atoms): 480 to 610 s each on 16 vCPUs (AMD EPYC, Intel Xeon).", "r²SCAN relaxation of the perfect cell in VASP, with core levels (120 atoms): 295 s on 16 vCPUs (AMD EPYC).", "r²SCAN single point in VASP, and its Bader charges in critic2, 4 runs (120 atoms): 214 to 639 s each on 16 vCPUs (AMD EPYC).", "r²SCAN single points without a core hole and with each, in VASP, from a semilocal warm-up, 5 runs (120 atoms): 505 to 2,334 s each on 16 vCPUs (AMD EPYC, Intel Xeon).", "HSE06 single point without a core hole, in VASP, from a semilocal warm-up, 4 runs (120 atoms): 1,010 to 1,581 s each on 16 vCPUs (AMD EPYC, Intel Xeon).", "HSE06 single point with a core hole, in VASP, from a semilocal warm-up, 7 runs (120 atoms): 1,043 to 15,059 s each on 16 vCPUs (AMD EPYC, Intel Xeon).", "PBEsol single points without a core hole and with each, in VASP, from a semilocal warm-up, 5 runs (120 atoms): 191 to 904 s each on 16 vCPUs (AMD EPYC, Intel Xeon).", "PBEsol single point without a core hole, in VASP, from a semilocal warm-up (120 atoms): 118 s on 16 vCPUs (AMD EPYC)."]}